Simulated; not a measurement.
{"formula": "MnRhO4", "space_group": "I4_1md", "property": "magnetic ground state among collinear orders", "method": {"name": "r²SCAN+U (U = 1.7 eV on Mn)", "program": "dft", "known_error": "On oxides and halides with a U in our tests, it told rightly whether a magnet has a net moment or is an antiferromagnet in 158 of 184, missed measured ordered moments by 0.3 μB on average, and gave an order to 10 of 11 that really have none. Its competing phases and elements may have used any of our builds. Put on one zero, their energies agreed within 0.13 meV per atom in nine of ten, but about one magnetic run in fifty ended in another state."}, "notes": ["The moments are spins alone, and a site's is that within a sphere whose radius is about 0.4 of its atom's shortest bond. That holds only a third to three quarters of a 4d or 5d ion's spin.", "A label such as O1 counts that element's sites, in the structure's order.", "The polarisation is averaged over about 0.1 eV."], "caution": "Some of these results are doubtful; see the notes after them.", "values": {"magnetic_order": "ferrimagnetic", "kind_of_order_is_decided_in_this_method": true, "net_moment_μB_per_formula_unit": 2.0, "magnetisation_T": 0.39, "site_moments_μB": {"Mn": 2.63, "Rh": -0.46, "O1": -0.06, "O2": -0.15}, "spin_polarisation_at_fermi_level_percent": 100, "whole_band_gap_of_the_insulating_spin_eV": 1.41, "list_of_orders": [{"order": "parallel spins on Mn with Rh opposed", "energy_meV_per_magnetic_atom": 0}, {"order": "spins opposed in all of the Mn–Mn pairs at 3.48 Å and none at 5.36 Å (0.3 μB on Rh)", "energy_meV_per_magnetic_atom": 20}, {"order": "spins opposed in 1/4 of the Mn–Mn pairs at 3.48 Å and half at 5.36 Å", "energy_meV_per_magnetic_atom": 36}, {"order": "spins opposed in 3/4 of the Mn–Mn pairs at 3.48 Å and half at 5.36 Å (0.3 μB on Rh)", "energy_meV_per_magnetic_atom": 54}]}, "structure": {"cell": {"a": 6.297, "c": 5.968}, "sites": [["Mn", "4a", 0, 0, 0], ["Rh", "4a", 0, 0, 0.5006], ["O", "8b", 0, 0.196, 0.2401], ["O", "8b", 0, 0.1943, 0.7579]], "relaxed_in": "r²SCAN+U (U = 1.7 eV on Mn)", "starting_structure": "a calculated one from the Alexandria database"}, "ground_state": {"method": "r²SCAN+U", "program": "dft", "energy_above_hull_meV_per_atom": 22}, "notes_on_the_results": {"notes": ["By their coarse meshes of k-points, the list's energies can be several meV off.", "This is the lowest state found from 17 collinear starts. The list's distances and energies, per Mn, are from rougher runs with fewer k-points, on the structure relaxed from parallel spins. With the two compared states relaxed and with the full k-points, the best other state whose large spins aren't parallel lies 15.4 meV per Mn higher. The list leaves out further states, from +60 up.", "The electrons with a U may settle in several states, and this is the lowest that a search found in this cell. A run that starts from free atoms' orbitals, with high parallel spins, ends instead in another metallic state. That lies 21 meV per atom above the lowest state that a search of the orbitals finds, with both on a starting guess that a learned potential had relaxed and DFT hadn't.", "It is a half-metal, with its gap in the minority spin.", "The crystal comes out as a metal with its U, which suits insulators: a U favours moments, and an order of charges or orbitals that would open a gap can be missed.", "The ground state leaves out spin–orbit coupling, which is strong on Rh, and can change or remove the moments, and with them the order and any gap."]}}